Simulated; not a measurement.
{"fragment": "CH2", "formula": "CH2", "covered_by": "I*, 6 in the cell, or 5.8 a nm²", "face": "Ir(111)", "about": "Part of a network of reactions for the thermal atomic layer deposition of Ir on itself. The slab was cut from the crystal at rev-vdW-DF2's lattice (a = 3.859 Å), and is 11.1 Å thick, with its lowest 67% of atoms held. In rev-vdW-DF2's tests of this slab with Cl, CO and an adatom, a finer k-mesh than the energies' moved an energy of adsorption by up to 0.02 eV (1.0%), a wider cell (where the site was the same) by 0.05 eV (2.3%), and more held layers by 0.06 eV (2.9%), where the percentages are of those energies' mean size.", "method": "Plane-wave PAW DFT in our DFT code. rev-vdW-DF2 made the structures and vibrations, from starts that learned potentials proposed, and r²SCAN+rVV10, optB88-vdW and RPBE are single points on those structures. optB88-vdW is close kin to rev-vdW-DF2, so their agreement shows little. RPBE has no dispersion, so it binds large fragments too weakly, to the slab and to each other. A star marks what is adsorbed. Energies are electronic, with no zero-point energy unless they say so. PET-MAD ran with D3 dispersion. The slab is Ir96, with its lowest 64 atoms held, in a cell of 1.03 nm² by 27.5 Å, with a dipole correction. Its k-mesh is 2×2 shifted for structures and 3×3 shifted for energies, which are extrapolated from a Gaussian smearing of 0.2 eV. Each energy had a search for lower electronic states. rev-vdW-DF2's also tested for a magnet, and the other methods have spin only where it found one. In a bond or a structure the slab's atoms are marked (s) and the layer's (l), and z is from the slab's highest atom under the layer alone. Atoms count as bonded within 1.22 times the sum of their covalent radii plus 0.1 Å, and hollows of different stacking aren't told apart. Wavenumbers are with the slab held still, so by the reduced mass the stretch of a bond to one of its atoms is too low, by up to about half where that atom is much the lighter. The layer is held still too, so the stretch of a heavy atom's bond to one of its light atoms can be several times too low. The layer's copies are spectators, and whatever the equation names is added to them. Every structure has that same count, which stay whole on the slab but are arranged anew, and its energy is taken against the layer alone, as its own search arranged it, which needn't be the lowest way. What is added can squeeze the spectators into the rest of a small cell, which can cost more than on a wide face at this coverage. Only a metal atom that is added, bare or in a complex, may bond to spectators, and not if one of its ligands is their like. Any other bond to one counts as another species, and so as another step. Whether such a layer would form, or last at a process's temperature, isn't tested here.", "the_layer_alone_in_rev-vdW-DF2": {"copies_by_their_bonds": {"I to 3 Ir": 4, "I to 2 Ir": 1, "I to 1 Ir": 1}}, "known_errors": ["Against 9 binding energies of H, O and small molecules on Ru, Rh and Ir, derived from measurements, the mean absolute error was 0.33 eV (29% of the mean size) in rev-vdW-DF2, 0.49 (43%) in r²SCAN+rVV10, 0.33 (29%) in optB88-vdW and 0.29 (25%) in RPBE. In rev-vdW-DF2, all of them were too strong. RPBE's error is mostly that of NH₃ and two alkanes, which it binds too weakly or not at all. In rev-vdW-DF2, 7 differences between them of over 0.2 eV (0.61 on average) were 25% off, and 100% had the right sign. So rev-vdW-DF2 missed our pass mark (0.2 eV and 25%, with differences under 50% off and 85% right in sign). Trends between faces are barely tested. No measured case had a halogen, a precursor or a large ligand, or was on Mo or a compound.", "That check is of clean faces. Among spectators only two values were checked, water's binding among O on Ru and CO's barrier to burning among O on Rh (with 0.44 of a layer, against the measured 0.5), and the mean absolute error was 0.18 eV (20% of the mean size) in rev-vdW-DF2, 0.33 (37%) in r²SCAN+rVV10, 0.18 (21%) in optB88-vdW and 0.27 (30%) in RPBE. These are too few for a pass.", "A lower arrangement may exist. A fragment that is no step's reactant has seldom had such a start.", "Of 161 random states and tops on covered faces, a search twice as long from another seed found one lower by over 0.1 eV for 29 (18%), by 1.12 eV at most, and only a higher one for 25. It found one for 1 of the 2 that had none.", "In 14 random cases with no spin in the narrower cells, VASP's r²SCAN+rVV10 gave the saddles' heights over their two ends within 0.008 eV of this program's on average (1.0% of their mean size), and 0.04 eV at worst."], "search": "The learned potential PET-MAD relaxed 56 starts, and then 32 changes to the lowest. Some were set aside, as it bonded to a spectator (10 starts); it broke up (1 start). Another learned potential relaxed the lowest again. DFT relaxed 5 of the proposed structures.", "reaction": "CH4(g) → CH2* + H2(g)", "its_energy_eV": {"covered": {"rev-vdW-DF2": 1.09, "r²SCAN+rVV10": 1.13, "optB88-vdW": 1.07, "RPBE": 1.66, "range": "0.59 eV, 48% of their mean size (0.06 eV without RPBE)", "signs": "agree"}, "clean": {"rev-vdW-DF2": 0.65, "r²SCAN+rVV10": 0.64, "optB88-vdW": 0.69, "RPBE": 1.12}}, "rise_from_the_clean_face_eV": {"rev-vdW-DF2": 0.44, "r²SCAN+rVV10": 0.49, "optB88-vdW": 0.38, "RPBE": 0.54, "range": "0.16 eV, 35% of their mean size (0.11 eV without RPBE)", "signs": "agree"}, "in_rev-vdW-DF2": {"bonded": "C to 2 Ir", "bonded_on_the_clean_face": "C to 2 Ir", "bonds_to_the_slab_Å": {"C1–Ir(s)": [2.06, 2.09]}, "own_bonds_Å": {"C1–H2": 1.1, "C1–H3": 1.1}, "bader_charge_e": -0.22, "bader_charges_e": {"C1": -0.28, "H2": 0.03, "H3": 0.03}, "work_function_eV": {"the_layer_alone": 4.55, "with_it": 4.74}, "wavenumbers_cm-1": "255 359 580 637 736 844 1360 2955 3028", "to_the_nearest_spectators_Å": ["H2–I(l) 2.88", "H2–I(l) 3.03", "H3–I(l) 3.11"], "structure_Å": "C1 0.00 0.00 1.58; H2 0.05 -0.89 2.22; H3 0.02 0.92 2.18; Ir(s) -1.32 -0.04 -0.01; Ir(s) 1.35 -0.05 -0.01; I(l) -1.50 -3.32 2.14; I(l) 2.54 -2.56 2.67; I(l) -0.05 4.02 2.10"}, "doubts": ["Some of these results are doubtful; see the notes after them."], "notes_on_the_results": {"doubts": ["In rev-vdW-DF2 1 of 5 starts of CH2* didn't stay as they were. The lowest of those became CH* + H*, 0.34 eV below the given state, which may be short-lived.", "In rev-vdW-DF2 1 of 2 starts of CH2* on the clean face didn't stay as they were. The lowest of those became CH* + H*, 0.62 eV below the given state, which may be short-lived."]}, "run_times": ["a search for a fragment's layers with the learned potential PET-MAD (106 atoms): 1,643 s on 16 vCPUs (AMD EPYC).", "anneals by molecular dynamics, and relaxations with a learned potential, and not DFT (102 atoms): 94 s on one shared H100.", "relaxations with a learned potential, and not DFT, 2 runs (102 to 105 atoms): 1 to 2 s each on one shared H100.", "rev-vdW-DF2 relaxation of a slab in our DFT code, 9 runs (102 to 105 atoms): 116 to 676 s each on 16 vCPUs (AMD EPYC, Intel Xeon).", "rev-vdW-DF2 single point on a slab in our DFT code, with a search for lower electronic states, 3 runs (102 to 105 atoms): 68 to 1,273 s each on 16 vCPUs (AMD EPYC, Intel Xeon).", "a search for a fragment's poses with the learned potential PET-MAD (99 atoms): 127 s on 16 vCPUs (AMD EPYC).", "a search for a fragment's poses among spectators with the learned potential PET-MAD (105 atoms): 271 s on 16 vCPUs (AMD EPYC).", "r²SCAN+rVV10 single point on a slab in our DFT code, with a search for lower electronic states, 2 runs (102 to 105 atoms): 312 s each on 16 vCPUs (AMD EPYC).", "optB88-vdW single point on a slab in our DFT code, with a search for lower electronic states, 2 runs (102 to 105 atoms): 108 to 282 s each on 16 vCPUs (AMD EPYC, Intel Xeon).", "RPBE single point on a slab in our DFT code, with a search for lower electronic states, 2 runs (102 to 105 atoms): 67 to 91 s each on 16 vCPUs (AMD EPYC).", "rev-vdW-DF2 force constants of an adsorbate by finite differences in our DFT code (105 atoms): 507 s on 16 vCPUs (AMD EPYC)."]}